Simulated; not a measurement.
{"formula": "Y8SnSb5", "space_group": "I-4", "property": "Mössbauer parameters", "of": {"nucleus": "121Sb"}, "method": {"name": "r²SCAN+rVV10", "program": "dft", "known_error": "In our tests its isomer shifts missed 16 measured ones by 0.5 mm/s on average, and its quadrupole couplings missed 83 measured ones of various elements, three of them Sb's, by 10% in the median."}, "notes": ["The parameters are for atoms at rest. Velocities are for the γ ray of 37.13 keV. The coupling is eQVzz, for the ground level's tabulated quadrupole moment Q of −543 mb (Stone, IAEA, INDC(NDS)-0833, 2021). A site's number counts its element's sites in the structure's order.", "The hyperfine field rests on the calculated magnetic order, leaves out its orbital and dipolar parts, and isn't given as a value. At Sb in Pd₂MnSb it was 15% too large (Phys. Rev. C 13, OSTI 7362589).", "The isomer shift is against InSb, from the density at the nucleus by a straight line that is fitted to the measured shifts of 16 sites. In our tests that line put InSb itself at +0.47 mm/s, and not at zero. How well it ranks similar crystals hasn't been tested.", "Spin–orbit coupling is left out, which can move the gradients at and beside Sn and Sb. In our tests it moved some heavy elements' by next to nothing, and Bi's in Bi₂Se₃ by over half.", "The gradients are those of the magnetic state, whose order, uneven filling of the orbitals or slight distortion can give a site a gradient or an asymmetry that the structure's symmetry forbids."], "caution": "The crystal's structure or ground state is in some doubt; see the notes after the results.", "values": {"sites": {"Sb1": {"isomer_shift_mm_per_s": 1.66, "quadrupole_coupling_mm_per_s": -3.63, "Vzz_1e21_V_per_m2": 8.28, "asymmetry": 0, "Vzz_axis": "along c", "contact_hyperfine_field_T": null}, "Sb2": {"isomer_shift_mm_per_s": 1.63, "quadrupole_coupling_mm_per_s": -3.56, "Vzz_1e21_V_per_m2": 8.12, "asymmetry": 0.04, "Vzz_axis": "at right angles to c", "contact_hyperfine_field_T": null}}, "mean_isomer_shift_mm_per_s": 1.64}, "structure": {"cell": {"a": 9.197, "c": 9.213}, "sites": [["Y", "8g", 0.0715, 0.1774, 0.3018], ["Y", "8g", 0.0723, 0.3206, 0.9466], ["Sn", "2a", 0, 0, 0], ["Sb", "2c", 0, 0.5, 0.25], ["Sb", "8g", 0.1241, 0.2502, 0.624]], "relaxed_in": "r²SCAN+rVV10", "starting_structure": "a calculated one from the Alexandria database"}, "ground_state": {"method": "r²SCAN+rVV10", "program": "dft", "energy_above_hull_meV_per_atom": 40, "magnetic_order": "ferromagnetic"}, "notes_on_the_results": {"notes": ["At Sb1 the calculation gives a contact hyperfine field of −8.4 T, counted as positive along the crystal's net spin moment.", "At Sb2 the calculation gives a contact hyperfine field of −9.1 T, counted as positive along the crystal's net spin moment.", "By Löwdin's projections, Sb1's valence shell holds 1.50 s and 3.93 p electrons, of which the p orbital along the axis of Vzz holds 1.29 electrons, and the two across it 1.32 each on average; Sb2's valence shell holds 1.50 s and 3.91 p electrons, of which the p orbital along the axis of Vzz holds 1.28 electrons, and the two across it 1.32 each on average. These counts move charge from anions to cations, so they compare only between sites with like neighbours, and to about 0.03 electron. In our tests an imbalance of under 0.2 electron followed the gradient poorly. In a few test crystals an s electron was worth about −19 mm/s of shift, and a p electron +1.", "The remaining notes are on the crystal's structure and ground state.", "DFT often gives a metal weak moments that the real one lacks, so this one's may not be real."]}, "run_times": {"this_property": ["r²SCAN+rVV10 single point with electric field gradients, 2 runs (14 atoms, spin-polarised): 1.8 min (256 k-points) and 2.6 min (500 k-points) on 16 vCPUs (AMD EPYC).", "r²SCAN+rVV10 single point (14 atoms, 256 k-points, spin-polarised): 1.9 min on 16 vCPUs (AMD EPYC).", "Together these used 1.7 vCPU-hours."]}}